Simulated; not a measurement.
{"material": "amorphous SiO₂/largely crystalline HfO₂ with an oxide layer of Ti, at 3.6×10¹⁴ cations/cm²", "family": "thinner and thicker dipole layers between amorphous silica and largely crystalline hafnia", "design": {"dopant": "Ti", "codopant": null, "share": 50, "cations": 4}, "added_cations_1e14_per_cm2": {"Ti": 3.63}, "method": "Learned potentials made this structure. NEP89 quenched the two films, and PET-MAD relaxed them, and then, with every mass set to 25 u, melted the middle of the stack at 5000 K, held it at 3200 K for 4.5 ps, cooled it to 1400 K in 9 ps and then to 100 K, and relaxed it. r²SCAN at 500 eV (PAW, Γ point, dipole correction) then relaxed it for up to 12 steps, towards 0.12 eV/Å. Atoms tagged 0 stayed where the potentials put them, and those tagged 2 moved as one body. The undoped stacks' and crystalline oxides' values were calculated beforehand in the DFT code, with the same PAW files. A threshold shift is the vacuum step of a blank, which is the same stack with a layer of HfO₂, less this stack's. The blank's layer has as many cations as this one. What HSE06 adds to the blank is taken from a blank with eight. No cell was tested for whether bonds still join the silica to the hafnia.", "check_against_measurements": "At this dose the method failed its check. With La, Al and Y, mean shifts from the blank were 0.165 V off, where predicting no shift gives 0.166, though the three came out in the measured order. From the stack with no layer, which wasn't the check's zero, they were 0.05 V off. The measured values were interpolated or scaled from other doses, and the other elements and quantities are unchecked at this one. Measured with Ti alone, in other stacks: about +0.25 V for 1 nm of its oxide (Maeng et al., Applied Physics Letters 96, 082905, 2010).", "limits": "There is no silicon channel, gate metal or fixed charge, and the layer was put at the interface by hand. The potentials have no explicit long-range electrostatics. PET-MAD's energies favour large dipoles more than r²SCAN's do, so it probably exaggerates differences between layers. The slab's free faces can set its gap. The melt's height is fixed by an assumed volume for each oxide, which the added thickness mostly repeats.", "note": "This is one small glass. Its step scatters from glass to glass by 0.6 to 1.2 V, depending on the layer, so only the mean of many is a prediction. A state's shares are as the DFT code divides it among the atoms, and another division would give other shares.", "zero_of_the_shifts": "The blank only adds HfO₂ to HfO₂, which should shift nothing, yet its vacuum step lies 0.21 ± 0.05 V from that of the stack with no layer, for an unknown cause. So the zero of these shifts is unsure by about that much, and those from the blank were mostly more negative than the measured ones. This layer's mean shift is negative from the blank and positive from the stack with no layer, so the calculation doesn't show which way it moves a threshold.", "threshold_shift_of_all_cells_V": {"mean": -0.083, "standard_error": 0.065, "cells": 126, "mean_from_the_stack_with_no_layer": 0.122}, "r2SCAN": {"vacuum_step_hafnia_less_silica_eV": -2.239, "slab_gap_eV": 3.173, "highest_filled_state_shares": {"O": 0.95, "Si": 0.02, "Hf": 0.02, "Ti": 0.02}, "lowest_empty_state_shares": {"O": 0.19, "Si": 0.0, "Hf": 0.04, "Ti": 0.77}, "threshold_shift_V": 0.283, "largest_force_left_eV_per_angstrom": 1.233, "dopants": {"Ti": {"effective_coordination_number": 4.82, "oxygen_bond_angstrom": 1.909, "share_of_its_oxygens_on_Si": 0.5, "share_of_its_oxygens_on_Hf": 0.5}}, "Si_O_Si_bridges": 41, "oxygens_on_one_Si": 16, "O_O_bonds": 0}, "structure_from_the_learned_potentials": {"cell_angstrom": [10.5, 10.5, 28.0], "elements": "O O O O O Si O Si O O O O Si O Si O Si O Si O O O O Si O Si Si Si O Si O O O Si O Si Si O Si Si O O Si O O Si O Si O O O O O O O Si Si O O O O Si O O O O O O Si O O Si O O O O Hf O Hf Hf Hf Hf O O O O O O O Hf O O O O O O Hf O Hf Hf O O O O O O Hf O O O O Hf O Hf O O O Hf O Hf O O O O Hf O O O O O Hf Hf Hf O O Hf Hf O O Hf O Hf Hf Hf Ti O O O Ti O Ti Ti O O O O", "tags": "111010001010100110011111111010010001111111010010001100111010000001000010112111222221212221211121221211112122112121212222221122122212111112112112111111111111", "positions_angstrom": [[4.638, 1.222, 10.972], [2.279, 7.806, 10.122], [5.562, 6.481, 11.556], [7.817, 4.798, 8.187], [0.768, 3.943, 12.252], [1.522, 1.25, 6.436], [5.402, 3.393, 7.93], [4.64, 0.647, 6.567], [5.784, 10.015, 12.641], [2.52, 8.545, 5.616], [4.233, 4.638, 10.003], [1.077, 5.396, 6.917], [4.641, 0.215, 9.662], [9.558, 6.74, 8.148], [8.636, 4.002, 7.031], [9.449, 1.015, 9.458], [2.209, 7.47, 11.715], [3.071, 0.876, 6.322], [10.462, 2.067, 8.79], [2.941, 8.672, 12.542], [0.754, 7.247, 12.401], [7.631, 6.513, 10.145], [3.675, 0.519, 13.501], [0.658, 3.677, 13.875], [9.037, 0.384, 15.454], [9.059, 1.175, 11.035], [6.703, 9.723, 11.345], [1.106, 8.886, 6.334], [7.785, 6.265, 13.045], [4.436, 5.568, 5.935], [0.708, 10.421, 5.873], [0.693, 2.942, 9.925], [4.964, 9.688, 5.934], [10.241, 6.297, 6.729], [1.336, 2.779, 5.831], [9.205, 6.605, 17.346], [4.385, 5.353, 11.483], [9.037, 2.773, 11.376], [4.946, 0.904, 12.569], [10.282, 3.778, 10.98], [3.004, 6.081, 11.863], [9.678, 5.053, 10.173], [2.011, 4.146, 6.463], [7.595, 0.545, 11.167], [1.316, 8.785, 7.96], [4.153, 4.334, 8.415], [10.402, 2.253, 14.123], [5.995, 3.208, 6.406], [0.04, 7.7, 5.951], [4.352, 5.691, 7.556], [9.588, 8.811, 14.05], [1.653, 10.064, 14.485], [7.597, 3.036, 6.3], [9.241, 5.176, 6.061], [3.124, 10.161, 9.554], [3.063, 9.549, 13.891], [7.142, 6.842, 11.659], [9.753, 3.099, 7.772], [7.518, 8.416, 11.711], [5.626, 4.54, 5.541], [3.855, 8.33, 7.855], [4.02, 8.399, 6.225], [4.667, 7.1, 5.489], [5.421, 1.825, 5.802], [1.115, 1.322, 7.981], [5.747, 9.573, 10.038], [2.792, 3.655, 7.816], [5.012, 0.698, 8.152], [2.661, 8.774, 8.877], [3.067, 4.83, 5.421], [4.666, 4.319, 12.685], [8.626, 5.834, 9.117], [7.046, 10.47, 16.827], [4.72, 2.9, 15.717], [2.195, 2.088, 22.578], [2.508, 3.364, 17.875], [3.837, 9.909, 18.399], [5.294, 8.523, 17.725], [7.445, 8.486, 22.151], [2.193, 5.9, 21.055], [0.444, 8.487, 22.153], [0.445, 3.236, 22.153], [7.445, 7.013, 20.763], [9.199, 0.195, 18.712], [0.444, 9.738, 20.568], [0.747, 0.51, 16.904], [0.445, 1.764, 20.763], [5.696, 7.341, 22.577], [0.445, 4.487, 20.57], [8.293, 8.944, 15.582], [9.192, 9.78, 22.524], [3.793, 0.774, 16.924], [2.127, 5.671, 18.909], [7.524, 2.633, 16.968], [9.194, 2.088, 22.576], [2.031, 3.377, 14.762], [3.945, 8.486, 22.154], [7.444, 1.763, 20.762], [5.693, 1.737, 17.043], [5.694, 5.899, 21.055], [3.771, 6.25, 16.957], [5.516, 5.845, 15.076], [5.781, 5.653, 18.962], [8.138, 8.029, 17.562], [2.194, 7.339, 22.579], [10.489, 7.886, 17.701], [5.693, 0.65, 21.052], [9.194, 7.339, 22.578], [5.632, 0.446, 18.919], [0.28, 2.886, 16.846], [3.942, 4.486, 20.572], [0.61, 9.729, 18.4], [7.444, 9.737, 20.567], [1.778, 6.879, 17.086], [3.942, 9.736, 20.57], [7.208, 4.094, 14.51], [2.192, 9.781, 22.527], [2.194, 0.651, 21.053], [0.445, 7.014, 20.764], [9.194, 0.651, 21.052], [5.694, 2.09, 22.578], [5.694, 4.531, 22.529], [9.202, 3.151, 18.753], [7.87, 5.495, 16.872], [7.444, 3.235, 22.153], [3.944, 1.764, 20.764], [1.437, 7.224, 15.165], [3.944, 7.012, 20.767], [7.442, 4.486, 20.57], [2.191, 4.53, 22.53], [7.436, 4.255, 18.411], [9.195, 5.9, 21.054], [7.026, 9.387, 18.454], [10.442, 5.094, 14.292], [2.178, 0.416, 19.045], [2.154, 2.137, 16.331], [4.042, 4.769, 18.413], [9.194, 4.529, 22.526], [2.382, 8.602, 17.952], [10.396, 0.247, 13.907], [5.695, 9.781, 22.526], [0.458, 4.173, 18.43], [9.27, 1.592, 17.137], [3.944, 3.235, 22.154], [7.379, 5.839, 14.865], [0.156, 5.577, 17.061], [6.622, 8.01, 15.178], [5.486, 3.244, 18.351], [0.053, 6.942, 14.087], [9.118, 5.812, 18.916], [5.475, 3.635, 14.165], [4.984, 7.484, 15.905], [9.11, 6.996, 15.596], [3.91, 8.637, 15.014], [5.777, 2.05, 13.317], [10.076, 0.37, 11.982]]}, "structure_after_r2SCAN": {"cell_angstrom": [10.5, 10.5, 28.0], "elements": "O O O O O Si O Si O O O O Si O Si O Si O Si O O O O Si O Si Si Si O Si O O O Si O Si Si O Si Si O O Si O O Si O Si O O O O O O O Si Si O O O O Si O O O O O O Si O O Si O O O O Hf O Hf Hf Hf Hf O O O O O O O Hf O O O O O O Hf O Hf Hf O O O O O O Hf O O O O Hf O Hf O O O Hf O Hf O O O O Hf O O O O O Hf Hf Hf O O Hf Hf O O Hf O Hf Hf Hf Ti O O O Ti O Ti Ti O O O O", "tags": "111010001010100110011111111010010001111111010010001100111010000001000010112111222221212221211121221211112122112121212222221122122212111112112112111111111111", "positions_angstrom": [[4.593, 1.289, 11.004], [2.249, 7.699, 10.008], [5.471, 6.437, 11.624], [7.817, 4.798, 8.187], [0.694, 3.994, 12.191], [1.522, 1.25, 6.436], [5.402, 3.393, 7.93], [4.64, 0.647, 6.567], [5.808, 10.174, 12.707], [2.52, 8.545, 5.616], [4.128, 4.735, 9.962], [1.077, 5.396, 6.917], [4.545, 0.289, 9.665], [9.558, 6.74, 8.148], [8.636, 4.002, 7.031], [9.41, 1.027, 9.406], [1.88, 7.389, 11.558], [3.071, 0.876, 6.322], [10.462, 2.067, 8.79], [2.339, 8.704, 12.382], [0.34, 7.08, 12.006], [7.523, 6.507, 10.046], [3.378, 0.388, 13.237], [0.394, 3.857, 13.768], [8.241, 0.584, 14.869], [8.935, 1.221, 10.94], [6.575, 9.832, 11.316], [1.106, 8.886, 6.334], [7.84, 6.426, 12.85], [4.436, 5.568, 5.935], [0.708, 10.421, 5.873], [0.664, 2.942, 9.934], [4.964, 9.688, 5.934], [10.241, 6.297, 6.729], [1.336, 2.779, 5.831], [8.528, 6.696, 16.918], [4.208, 5.404, 11.435], [8.946, 2.818, 11.299], [4.766, 0.932, 12.628], [10.218, 3.793, 10.931], [2.863, 6.15, 11.915], [9.644, 5.093, 10.175], [2.011, 4.146, 6.463], [7.454, 0.629, 11.011], [1.316, 8.785, 7.96], [4.153, 4.334, 8.415], [10.602, 2.229, 14.132], [5.995, 3.208, 6.406], [0.04, 7.7, 5.951], [4.352, 5.691, 7.556], [9.122, 8.89, 13.771], [1.32, 10.183, 14.411], [7.597, 3.036, 6.3], [9.241, 5.176, 6.061], [3.048, 10.184, 9.562], [2.604, 9.56, 13.699], [7.031, 6.911, 11.519], [9.753, 3.099, 7.772], [7.361, 8.486, 11.562], [5.626, 4.54, 5.541], [3.855, 8.33, 7.855], [4.02, 8.399, 6.225], [4.667, 7.1, 5.489], [5.421, 1.825, 5.802], [1.115, 1.322, 7.981], [5.554, 9.592, 10.097], [2.792, 3.655, 7.816], [5.012, 0.698, 8.152], [2.661, 8.774, 8.877], [3.067, 4.83, 5.421], [4.329, 4.137, 12.441], [8.626, 5.834, 9.117], [6.357, 10.564, 16.354], [4.056, 3.423, 15.756], [1.41, 2.175, 22.061], [1.685, 3.287, 17.552], [3.06, 9.988, 17.868], [4.598, 8.554, 17.321], [6.66, 8.572, 21.634], [1.408, 5.986, 20.539], [-0.341, 8.573, 21.637], [-0.34, 3.322, 21.636], [6.66, 7.099, 20.246], [8.406, 0.252, 18.257], [-0.341, 9.824, 20.052], [-0.193, 0.416, 16.323], [-0.34, 1.851, 20.247], [4.911, 7.427, 22.06], [-0.34, 4.574, 20.054], [7.566, 9.066, 15.066], [8.407, 9.866, 22.008], [3.055, 0.921, 16.429], [1.415, 5.683, 18.39], [6.742, 2.762, 16.457], [8.408, 2.175, 22.06], [1.655, 3.92, 14.816], [3.16, 8.572, 21.638], [6.658, 1.85, 20.246], [4.955, 1.833, 16.646], [4.909, 5.986, 20.538], [3.063, 6.26, 16.471], [4.967, 5.794, 14.761], [4.997, 5.677, 18.407], [7.455, 8.159, 17.076], [1.409, 7.426, 22.063], [9.8, 7.874, 17.326], [4.908, 0.737, 20.536], [8.409, 7.425, 22.062], [4.865, 0.49, 18.406], [-0.506, 2.85, 16.486], [3.157, 4.572, 20.055], [-0.164, 9.748, 17.907], [6.659, 9.823, 20.051], [1.076, 6.889, 16.619], [3.157, 9.822, 20.053], [6.752, 4.248, 14.059], [1.407, 9.867, 22.011], [1.409, 0.737, 20.537], [-0.34, 7.1, 20.247], [8.409, 0.737, 20.535], [4.909, 2.176, 22.061], [4.909, 4.618, 22.013], [8.405, 3.216, 18.299], [7.19, 5.595, 16.426], [6.659, 3.322, 21.637], [3.16, 1.85, 20.248], [0.718, 7.241, 14.717], [3.159, 7.099, 20.25], [6.657, 4.573, 20.053], [1.406, 4.617, 22.014], [6.68, 4.318, 17.959], [8.41, 5.986, 20.538], [6.322, 9.472, 17.982], [9.806, 5.055, 13.966], [1.386, 0.476, 18.493], [1.32, 2.172, 15.866], [3.324, 4.644, 17.827], [8.409, 4.615, 22.01], [1.638, 8.664, 17.431], [10.008, 0.232, 13.864], [4.91, 9.868, 22.01], [-0.262, 4.187, 17.983], [8.416, 1.632, 16.684], [3.159, 3.322, 21.638], [6.875, 5.959, 14.551], [-0.575, 5.596, 16.63], [6.006, 7.936, 14.728], [4.845, 3.169, 18.142], [-0.636, 6.904, 13.59], [8.335, 5.917, 18.458], [4.977, 3.855, 14.11], [4.376, 7.418, 15.656], [8.476, 7.101, 15.208], [3.372, 8.609, 14.793], [5.258, 1.996, 13.748], [9.908, 0.447, 11.94]]}, "run_times": ["melt and quench of 2 cells with the learned potential PET-MAD, 64 runs (156 atoms): 2,020 to 5,730 s each on 4 vCPUs (AMD EPYC, Intel Xeon).", "r²SCAN relaxation, 128 runs (156 atoms): 102 to 724 s each on 16 vCPUs (AMD EPYC, Intel Xeon).", "HSE06 single point, 4 runs (156 atoms): 364 to 575 s each on 16 vCPUs (AMD EPYC)."]}